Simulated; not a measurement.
{"material": "amorphous Hf₀.₆La₀.₄O₁.₈ on Si", "family": "amorphous insulators on silicon, germanium and other cubic channels", "design": {"channel": "Si", "host": "Hf", "guest": "La", "share": 0.4, "nitrogen": 0}, "what": "one periodic stack of amorphous Hf₀.₆La₀.₄O₁.₈ and Si(001), with two interfaces", "formula": "Hf24La16O88Si88", "method": "A stack is periodic, with two abrupt interfaces on Si(001), and has no native oxide, interlayer, hydrogen or fixed charge. The insulator has just enough extra anions to take the electrons of the faces' cut bonds. The insulator was melted and quenched between the faces by the learned potential PET-MAD, with every mass set to 25 u, under restraints that keep the channel whole, its back bonds free of anions, the anions apart and the film unpolarised. Then r²SCAN relaxed it for up to about eight steps at one k-point, with the channel's inner planes held, and lined up the two sides by the potentials at their atoms. The insulator's edges are medians over 6 cells of the glass alone, which PET-MAD quenched and r²SCAN relaxed. They are from PBE0 with 1/ε∞ of exact exchange, in one snapshot of PET-MAD's zero-point and 300 K vibrations. The channel's edges are HSE06's at r²SCAN's lattice, with the valence edge raised as spin–orbit coupling raises r²SCAN's. The code is our DFT code, but for the channel's lattice and spin–orbit shift and the glass's ε∞, which are VASP's.", "check_against_measurements": {"summary": "This method failed its check, against internal photoemission from one group on 12 channels and photoemission from seven groups on silicon. Between channels, a change in the insulator's conduction edge over the channel's valence edge was 0.68 eV off (root mean square), where 0.5 was allowed and predicting no change gives 0.70. A change of insulator was 0.69 eV off for electrons, against 0.64, and 0.87 for holes, against 0.92. Without silica, both were about twice as far off as predicting no change. Against internal photoemission, the conduction edges of insulators other than silica lay 0.5 eV too low on silicon, on average, and 0.5 eV too high on germanium. Barriers for holes were 0.7 eV too high on average, and Al₂O₃'s and HfO₂'s on silicon 0.9 to 2.3 eV too high. Nine of the alloy channels weren't compared, SiGe among them. The channel's gap, which the barrier for electrons subtracts, is unchecked, as are the density, the permittivity and the bonds.", "properties": {}}, "caveats": ["The potential feels no long-range field, and it sets where the ions near the interface end up, and so the interface's dipole. Melting eight pairs again in r²SCAN moved their mean barriers by up to 0.7 eV, and the standard errors leave that out.", "A stack has a gap if r²SCAN gives it over 0.3 eV at its one k-point. The others are averaged in, and the mean is unsound if they are the majority.", "By our own rule, a cell is partly crystallised if its cations' strongest Bragg peak is over half a perfect crystal's. Glassy ones have 0.15 to 0.4 of it, and some lie between.", "The hybrid's gaps of these glasses can miss those of real films by about 2 eV either way. Silica's is 9.9 eV against a measured 8.9 (Afanas'ev and Stesmans, 2000)."], "against_photoemission": "This very pair wasn't compared. In the check's HfO₂ on Si, the insulator's conduction edge over the channel's valence edge is 0.65 eV below the median of 3 series of measurements (whose values span 0.1 eV), and the barrier for holes is 1.12 eV above the median of 6 series of measurements (whose values span 0.6 eV). In the check's Hf₀.₇Si₀.₃O₂ on Si, the insulator's conduction edge over the channel's valence edge is 0.37 eV below the median of 2 series of measurements (whose values span 0.5 eV), and the barrier for holes is 1.20 eV above the median of 2 series of measurements (whose values span 0.6 eV). In the check's Hf₀.₉Si₀.₁O₂ on Si, the insulator's conduction edge over the channel's valence edge is 0.25 eV below one group's measured value, and the barrier for holes is 0.63 eV above one group's measured value. This design may miss by another amount.", "this_stack": {"electron_barrier_ev": 1.784, "hole_barrier_ev": 2.934, "r2scan_gap_at_one_k_point_ev": 0.639}, "mean_of_all_stacks": {"electron_barrier_ev": 1.727, "hole_barrier_ev": 2.992, "percent_with_a_gap": 100.0}, "partly_crystallised": false, "strongest_bragg_peak_of_the_cations": 0.347, "mean_atom_of_the_channel_faces": {"bonds_to_insulator_anions": 1.938, "bonds_to_insulator_cations": 0.0, "bonds_along_the_face": 0.125, "share_with_under_four_bonds": 0.0}, "largest_force_left_ev_angstrom": 0.088, "quench_ps": 14.1, "structure_from_learned_potential": {"lattice_angstrom": [[10.88, 0.0, 0.0], [0.0, 10.88, 0.0], [0.0, 0.0, 31.171]], "sites_fractional": [["Si", 0.9786, 0.9897, 0.4324], ["Si", 0.297, 0.29, 0.4335], ["Si", 0.9875, 0.4707, 0.439], ["Si", 0.2481, 0.7756, 0.4324], ["Si", 0.4726, 0.9443, 0.4566], ["Si", 0.7594, 0.2785, 0.436], ["Si", 0.4581, 0.46, 0.4303], ["Si", 0.7736, 0.7676, 0.4386], ["Si", 0.13, 0.3716, 0.3928], ["Si", 0.3868, 0.1229, 0.3947], ["Si", 0.1178, 0.8831, 0.3877], ["Si", 0.3687, 0.6286, 0.3936], ["Si", 0.6224, 0.3799, 0.3894], ["Si", 0.8643, 0.1305, 0.3923], ["Si", 0.6179, 0.8779, 0.3988], ["Si", 0.8812, 0.6231, 0.3957], ["Si", 0.0003, 0.248, 0.3494], ["Si", 0.2542, 0.0083, 0.3492], ["Si", 0.9983, 0.7469, 0.3484], ["Si", 0.2484, 0.502, 0.3489], ["Si", 0.5007, 0.247, 0.3483], ["Si", 0.7421, 0.9986, 0.3507], ["Si", 0.5014, 0.7505, 0.351], ["Si", 0.7527, 0.5054, 0.3492], ["Si", 0.125, 0.125, 0.3054], ["Si", 0.375, 0.375, 0.3054], ["Si", 0.125, 0.625, 0.3054], ["Si", 0.375, 0.875, 0.3054], ["Si", 0.625, 0.125, 0.3054], ["Si", 0.875, 0.375, 0.3054], ["Si", 0.625, 0.625, 0.3054], ["Si", 0.875, 0.875, 0.3054], ["Si", 0.0, 0.0, 0.2618], ["Si", 0.25, 0.25, 0.2618], ["Si", 0.0, 0.5, 0.2618], ["Si", 0.25, 0.75, 0.2618], ["Si", 0.5, 0.0, 0.2618], ["Si", 0.75, 0.25, 0.2618], ["Si", 0.5, 0.5, 0.2618], ["Si", 0.75, 0.75, 0.2618], ["Si", 0.125, 0.375, 0.2181], ["Si", 0.375, 0.125, 0.2181], ["Si", 0.125, 0.875, 0.2181], ["Si", 0.375, 0.625, 0.2181], ["Si", 0.625, 0.375, 0.2181], ["Si", 0.875, 0.125, 0.2181], ["Si", 0.625, 0.875, 0.2181], ["Si", 0.875, 0.625, 0.2181], ["Si", 0.0, 0.25, 0.1745], ["Si", 0.25, 0.0, 0.1745], ["Si", 0.0, 0.75, 0.1745], ["Si", 0.25, 0.5, 0.1745], ["Si", 0.5, 0.25, 0.1745], ["Si", 0.75, 0.0, 0.1745], ["Si", 0.5, 0.75, 0.1745], ["Si", 0.75, 0.5, 0.1745], ["Si", 0.125, 0.125, 0.1309], ["Si", 0.375, 0.375, 0.1309], ["Si", 0.125, 0.625, 0.1309], ["Si", 0.375, 0.875, 0.1309], ["Si", 0.625, 0.125, 0.1309], ["Si", 0.875, 0.375, 0.1309], ["Si", 0.625, 0.625, 0.1309], ["Si", 0.875, 0.875, 0.1309], ["Si", 0.9995, 0.9967, 0.0854], ["Si", 0.2494, 0.2522, 0.0858], ["Si", 0.999, 0.4967, 0.0868], ["Si", 0.2495, 0.7511, 0.0868], ["Si", 0.4986, 0.9997, 0.087], ["Si", 0.7512, 0.2498, 0.085], ["Si", 0.4991, 0.4965, 0.0877], ["Si", 0.7487, 0.7549, 0.0876], ["Si", 0.1209, 0.3726, 0.0403], ["Si", 0.3772, 0.1261, 0.0428], ["Si", 0.1233, 0.8685, 0.0406], ["Si", 0.3713, 0.6184, 0.0451], ["Si", 0.6218, 0.3767, 0.042], ["Si", 0.8697, 0.1157, 0.04], ["Si", 0.6219, 0.8755, 0.0425], ["Si", 0.8732, 0.6274, 0.0461], ["Si", 0.0197, 0.2166, 0.9986], ["Si", 0.2398, 0.0112, 0.0003], ["Si", 0.0068, 0.7256, 0.9975], ["Si", 0.2229, 0.5269, 0.9996], ["Si", 0.5169, 0.2341, 0.9981], ["Si", 0.7169, 0.0173, 0.9943], ["Si", 0.5143, 0.7242, 0.0037], ["Si", 0.7307, 0.5254, 0.0025], ["La", 0.4999, 0.2743, 0.5132], ["O", 0.0736, 0.4468, 0.8778], ["Hf", 0.5329, 0.3165, 0.6201], ["O", 0.2784, 0.4842, 0.9538], ["O", 0.1693, 0.9671, 0.7813], ["O", 0.8837, 0.7765, 0.7418], ["O", 0.932, 0.2872, 0.6514], ["O", 0.5953, 0.2011, 0.8645], ["O", 0.329, 0.5229, 0.7376], ["Hf", 0.5628, 0.7752, 0.8141], ["O", 0.7349, 0.9668, 0.9457], ["O", 0.2461, 0.5982, 0.823], ["O", 0.2127, 0.4725, 0.6564], ["Hf", 0.8584, 0.8391, 0.8148], ["O", 0.6868, 0.2389, 0.4778], ["O", 0.0399, 0.7313, 0.5549], ["Hf", 0.6945, 0.0229, 0.8833], ["La", 0.0549, 0.2498, 0.5183], ["Hf", 0.4097, 0.8098, 0.6316], ["O", 0.3412, 0.128, 0.8399], ["O", 0.9523, 0.0992, 0.5553], ["Hf", 0.7065, 0.7427, 0.6161], ["O", 0.9349, 0.7631, 0.9547], ["O", 0.5011, 0.2124, 0.6725], ["O", 0.8308, 0.8823, 0.8751], ["O", 0.1252, 0.1084, 0.9892], ["La", 0.0983, 0.0696, 0.9085], ["O", 0.1559, 0.4925, 0.5761], ["O", 0.6817, 0.3206, 0.5813], ["Hf", 0.431, 0.1985, 0.8943], ["O", 0.8071, 0.5138, 0.7457], ["O", 0.4994, 0.0232, 0.9046], ["O", 0.4791, 0.0628, 0.4898], ["O", 0.0271, 0.9923, 0.6955], ["Hf", 0.3326, 0.535, 0.6026], ["O", 0.5165, 0.5937, 0.7994], ["O", 0.4264, 0.3969, 0.5737], ["La", 0.3263, 0.3194, 0.707], ["O", 0.5867, 0.8578, 0.6503], ["O", 0.1165, 0.6262, 0.9863], ["Hf", 0.8947, 0.1722, 0.8062], ["O", 0.5078, 0.4797, 0.4793], ["O", 0.688, 0.3648, 0.6626], ["O", 0.1604, 0.2484, 0.5822], ["La", 0.3841, 0.9201, 0.7322], ["La", 0.5475, 0.5904, 0.7117], ["O", 0.8004, 0.4877, 0.959], ["O", 0.7993, 0.1154, 0.6839], ["O", 0.6282, 0.6338, 0.9845], ["O", 0.3353, 0.8928, 0.4453], ["O", 0.1766, 0.7131, 0.4713], ["La", 0.5515, 0.6499, 0.5259], ["Hf", 0.0823, 0.3701, 0.6218], ["Hf", 0.6676, 0.2197, 0.7076], ["Hf", 0.2199, 0.7841, 0.8179], ["O", 0.485, 0.6549, 0.6055], ["La", 0.2684, 0.0817, 0.6104], ["O", 0.236, 0.7031, 0.6285], ["O", 0.1554, 0.2247, 0.669], ["O", 0.9833, 0.2358, 0.9483], ["Hf", 0.2358, 0.4086, 0.8994], ["O", 0.8784, 0.8796, 0.4488], ["O", 0.2378, 0.2315, 0.9097], ["Hf", 0.8054, 0.442, 0.6136], ["O", 0.8812, 0.3649, 0.4493], ["O", 0.893, 0.9919, 0.779], ["O", 0.6376, 0.8184, 0.5638], ["Hf", 0.1487, 0.6124, 0.5253], ["O", 0.2792, 0.98, 0.9505], ["O", 0.8677, 0.8315, 0.6134], ["O", 0.4914, 0.1499, 0.5792], ["O", 0.9319, 0.3644, 0.5755], ["Hf", 0.0486, 0.8682, 0.7407], ["Hf", 0.9964, 0.1692, 0.6966], ["Hf", 0.205, 0.1486, 0.7968], ["O", 0.4636, 0.2736, 0.9518], ["O", 0.6506, 0.9544, 0.8233], ["La", 0.0566, 0.4755, 0.7987], ["O", 0.0526, 0.7454, 0.6836], ["La", 0.5283, 0.1439, 0.7955], ["O", 0.0297, 0.7731, 0.8108], ["O", 0.9404, 0.5356, 0.645], ["O", 0.5055, 0.3584, 0.7663], ["La", 0.7586, 0.7001, 0.9163], ["O", 0.7706, 0.5297, 0.874], ["O", 0.7396, 0.2313, 0.7684], ["O", 0.5768, 0.7972, 0.7473], ["O", 0.3247, 0.9496, 0.6642], ["O", 0.4476, 0.4529, 0.655], ["O", 0.1107, 0.9454, 0.6022], ["O", 0.0254, 0.0456, 0.4771], ["O", 0.2688, 0.2686, 0.4844], ["La", 0.8951, 0.9121, 0.5302], ["O", 0.6273, 0.1364, 0.9871], ["La", 0.8756, 0.3662, 0.9011], ["O", 0.5402, 0.7796, 0.88], ["Hf", 0.2143, 0.632, 0.6969], ["O", 0.7395, 0.713, 0.4843], ["O", 0.3254, 0.6217, 0.5413], ["Hf", 0.543, 0.9745, 0.5465], ["O", 0.0627, 0.1466, 0.8403], ["O", 0.829, 0.1387, 0.8672], ["O", 0.0285, 0.2133, 0.7577], ["O", 0.3385, 0.1359, 0.7507], ["O", 0.725, 0.5821, 0.5848], ["Hf", 0.0578, 0.7879, 0.6172], ["Hf", 0.3746, 0.4709, 0.8002], ["O", 0.7379, 0.705, 0.8147], ["La", 0.8071, 0.1488, 0.5991], ["O", 0.4407, 0.7786, 0.963], ["Hf", 0.3999, 0.8693, 0.9107], ["O", 0.7335, 0.6701, 0.6774], ["O", 0.5892, 0.0588, 0.7299], ["O", 0.052, 0.4904, 0.4858], ["O", 0.2065, 0.7635, 0.7467], ["O", 0.387, 0.3849, 0.8621], ["O", 0.2302, 0.3426, 0.7899], ["O", 0.3905, 0.7157, 0.691], ["O", 0.7175, 0.0327, 0.5471], ["O", 0.3913, 0.8453, 0.8052], ["Hf", 0.9029, 0.6126, 0.7045], ["O", 0.0664, 0.5431, 0.7286], ["La", 0.7065, 0.4671, 0.8066], ["La", 0.7259, 0.9052, 0.7096], ["O", 0.8932, 0.3538, 0.8223], ["O", 0.5178, 0.8471, 0.494], ["O", 0.2418, 0.8523, 0.8772], ["O", 0.3922, 0.915, 0.5789]]}, "structure_after_r2scan": {"lattice_angstrom": [[10.88, 0.0, 0.0], [0.0, 10.88, 0.0], [0.0, 0.0, 31.171]], "sites_fractional": [["Si", 0.9798, 0.991, 0.4334], ["Si", 0.3007, 0.2991, 0.4353], ["Si", 0.9934, 0.4716, 0.4399], ["Si", 0.2552, 0.7793, 0.4341], ["Si", 0.4874, 0.9304, 0.459], ["Si", 0.7661, 0.2805, 0.4382], ["Si", 0.4614, 0.4619, 0.4317], ["Si", 0.7801, 0.7669, 0.4403], ["Si", 0.1327, 0.3719, 0.3918], ["Si", 0.3678, 0.142, 0.3889], ["Si", 0.1182, 0.8815, 0.3899], ["Si", 0.3701, 0.629, 0.395], ["Si", 0.6267, 0.382, 0.3916], ["Si", 0.8659, 0.1317, 0.3939], ["Si", 0.6226, 0.8773, 0.3985], ["Si", 0.8848, 0.623, 0.3958], ["Si", 0.0002, 0.2474, 0.3498], ["Si", 0.2507, 0.0025, 0.349], ["Si", 0.0001, 0.7479, 0.3486], ["Si", 0.251, 0.5041, 0.3489], ["Si", 0.5072, 0.252, 0.3481], ["Si", 0.745, 0.0009, 0.351], ["Si", 0.5021, 0.7504, 0.3516], ["Si", 0.7539, 0.506, 0.3496], ["Si", 0.125, 0.125, 0.3054], ["Si", 0.375, 0.375, 0.3054], ["Si", 0.125, 0.625, 0.3054], ["Si", 0.375, 0.875, 0.3054], ["Si", 0.625, 0.125, 0.3054], ["Si", 0.875, 0.375, 0.3054], ["Si", 0.625, 0.625, 0.3054], ["Si", 0.875, 0.875, 0.3054], ["Si", 0.0, 0.0, 0.2618], ["Si", 0.25, 0.25, 0.2618], ["Si", 0.0, 0.5, 0.2618], ["Si", 0.25, 0.75, 0.2618], ["Si", 0.5, 0.0, 0.2618], ["Si", 0.75, 0.25, 0.2618], ["Si", 0.5, 0.5, 0.2618], ["Si", 0.75, 0.75, 0.2618], ["Si", 0.125, 0.375, 0.2181], ["Si", 0.375, 0.125, 0.2181], ["Si", 0.125, 0.875, 0.2181], ["Si", 0.375, 0.625, 0.2181], ["Si", 0.625, 0.375, 0.2181], ["Si", 0.875, 0.125, 0.2181], ["Si", 0.625, 0.875, 0.2181], ["Si", 0.875, 0.625, 0.2181], ["Si", 0.0, 0.25, 0.1745], ["Si", 0.25, 0.0, 0.1745], ["Si", 0.0, 0.75, 0.1745], ["Si", 0.25, 0.5, 0.1745], ["Si", 0.5, 0.25, 0.1745], ["Si", 0.75, 0.0, 0.1745], ["Si", 0.5, 0.75, 0.1745], ["Si", 0.75, 0.5, 0.1745], ["Si", 0.125, 0.125, 0.1309], ["Si", 0.375, 0.375, 0.1309], ["Si", 0.125, 0.625, 0.1309], ["Si", 0.375, 0.875, 0.1309], ["Si", 0.625, 0.125, 0.1309], ["Si", 0.875, 0.375, 0.1309], ["Si", 0.625, 0.625, 0.1309], ["Si", 0.875, 0.875, 0.1309], ["Si", 0.0017, 0.9955, 0.0861], ["Si", 0.2504, 0.2509, 0.0862], ["Si", 0.0014, 0.4951, 0.0873], ["Si", 0.25, 0.7498, 0.0869], ["Si", 0.5004, 0.9988, 0.0876], ["Si", 0.7521, 0.2488, 0.0859], ["Si", 0.4993, 0.4967, 0.0881], ["Si", 0.7503, 0.7531, 0.0885], ["Si", 0.1239, 0.3725, 0.0403], ["Si", 0.3791, 0.1249, 0.0437], ["Si", 0.1234, 0.8671, 0.0408], ["Si", 0.3721, 0.6175, 0.0449], ["Si", 0.6237, 0.3767, 0.0433], ["Si", 0.8721, 0.1151, 0.0416], ["Si", 0.6249, 0.8742, 0.0438], ["Si", 0.8746, 0.6254, 0.0478], ["Si", 0.0221, 0.2152, 0.0008], ["Si", 0.2421, 0.0103, 0.0017], ["Si", 0.0049, 0.7232, 0.9989], ["Si", 0.2244, 0.5265, 0.999], ["Si", 0.5202, 0.2332, 0.0006], ["Si", 0.721, 0.0161, 0.9968], ["Si", 0.5177, 0.7242, 0.0053], ["Si", 0.7337, 0.5242, 0.004], ["La", 0.5057, 0.2703, 0.5134], ["O", 0.0745, 0.4415, 0.8776], ["Hf", 0.5484, 0.3162, 0.6213], ["O", 0.2781, 0.4907, 0.9519], ["O", 0.1817, 0.9644, 0.783], ["O", 0.8981, 0.7713, 0.7447], ["O", 0.9422, 0.2843, 0.6511], ["O", 0.6067, 0.2015, 0.866], ["O", 0.3423, 0.5211, 0.7387], ["Hf", 0.5739, 0.773, 0.8157], ["O", 0.7398, 0.9693, 0.9478], ["O", 0.2574, 0.5857, 0.8295], ["O", 0.2262, 0.4699, 0.6576], ["Hf", 0.871, 0.8335, 0.8172], ["O", 0.6956, 0.2431, 0.4809], ["O", 0.0534, 0.7254, 0.558], ["Hf", 0.7003, 0.0192, 0.885], ["La", 0.0649, 0.2557, 0.5195], ["Hf", 0.425, 0.8078, 0.6327], ["O", 0.3496, 0.1258, 0.842], ["O", 0.9703, 0.1023, 0.5581], ["Hf", 0.7225, 0.7397, 0.6186], ["O", 0.9289, 0.7563, 0.9567], ["O", 0.5112, 0.208, 0.672], ["O", 0.8349, 0.8775, 0.8768], ["O", 0.1303, 0.1103, 0.9911], ["La", 0.1088, 0.0823, 0.9094], ["O", 0.1698, 0.4895, 0.5767], ["O", 0.6993, 0.3205, 0.5836], ["Hf", 0.4402, 0.2077, 0.8954], ["O", 0.8461, 0.5074, 0.7521], ["O", 0.5047, 0.0287, 0.9067], ["O", 0.4953, 0.0552, 0.4887], ["O", 0.037, 0.9918, 0.6987], ["Hf", 0.3454, 0.5318, 0.6037], ["O", 0.5266, 0.5916, 0.8007], ["O", 0.4429, 0.3951, 0.5747], ["La", 0.339, 0.3163, 0.7079], ["O", 0.6006, 0.851, 0.6541], ["O", 0.1165, 0.6257, 0.9881], ["Hf", 0.9015, 0.1658, 0.8079], ["O", 0.5079, 0.4769, 0.4814], ["O", 0.7001, 0.3636, 0.6653], ["O", 0.177, 0.2467, 0.5831], ["La", 0.3966, 0.9169, 0.7338], ["La", 0.5568, 0.5898, 0.7114], ["O", 0.8026, 0.4856, 0.9605], ["O", 0.809, 0.112, 0.6846], ["O", 0.6312, 0.6328, 0.9866], ["O", 0.3486, 0.8958, 0.4439], ["O", 0.1882, 0.727, 0.4761], ["La", 0.5679, 0.6401, 0.5292], ["Hf", 0.0971, 0.3674, 0.6227], ["Hf", 0.6765, 0.2144, 0.7086], ["Hf", 0.2319, 0.7729, 0.8205], ["O", 0.4974, 0.6492, 0.609], ["La", 0.2808, 0.077, 0.6111], ["O", 0.2501, 0.701, 0.6305], ["O", 0.166, 0.2233, 0.6706], ["O", 0.9835, 0.2315, 0.9505], ["Hf", 0.2436, 0.4243, 0.8952], ["O", 0.8822, 0.8799, 0.4519], ["O", 0.2474, 0.2475, 0.9092], ["Hf", 0.8229, 0.4385, 0.6156], ["O", 0.889, 0.3662, 0.4522], ["O", 0.9027, 0.9862, 0.7812], ["O", 0.6434, 0.8133, 0.5682], ["Hf", 0.163, 0.6118, 0.5265], ["O", 0.2822, 0.9807, 0.9518], ["O", 0.8824, 0.8283, 0.6171], ["O", 0.5148, 0.1457, 0.5788], ["O", 0.949, 0.3677, 0.5761], ["Hf", 0.0621, 0.8663, 0.7433], ["Hf", 0.0063, 0.1685, 0.6973], ["Hf", 0.2189, 0.1445, 0.7982], ["O", 0.4726, 0.2755, 0.9538], ["O", 0.6557, 0.9542, 0.8243], ["La", 0.0573, 0.4569, 0.7969], ["O", 0.0662, 0.7432, 0.6859], ["La", 0.54, 0.1411, 0.7974], ["O", 0.0429, 0.7723, 0.8143], ["O", 0.9585, 0.5308, 0.6474], ["O", 0.5171, 0.3553, 0.7669], ["La", 0.7568, 0.6941, 0.9161], ["O", 0.7607, 0.5175, 0.8757], ["O", 0.747, 0.2251, 0.7695], ["O", 0.5913, 0.7955, 0.7498], ["O", 0.3351, 0.9446, 0.6654], ["O", 0.4601, 0.4492, 0.6566], ["O", 0.1222, 0.9405, 0.6019], ["O", 0.0323, 0.0488, 0.4775], ["O", 0.2762, 0.2705, 0.4859], ["La", 0.9298, 0.9146, 0.5321], ["O", 0.6303, 0.1347, 0.9912], ["La", 0.877, 0.3618, 0.9026], ["O", 0.5541, 0.7855, 0.8824], ["Hf", 0.2282, 0.6297, 0.6985], ["O", 0.7424, 0.7043, 0.4843], ["O", 0.3391, 0.6216, 0.5436], ["Hf", 0.5598, 0.9703, 0.547], ["O", 0.0715, 0.1453, 0.84], ["O", 0.839, 0.1313, 0.8688], ["O", 0.0313, 0.218, 0.7582], ["O", 0.3506, 0.1324, 0.752], ["O", 0.7409, 0.5801, 0.5877], ["Hf", 0.0722, 0.7835, 0.6196], ["Hf", 0.3867, 0.4675, 0.8007], ["O", 0.7487, 0.7006, 0.8184], ["La", 0.8146, 0.1431, 0.599], ["O", 0.4473, 0.7801, 0.9641], ["Hf", 0.409, 0.8734, 0.9123], ["O", 0.7499, 0.6628, 0.6801], ["O", 0.5984, 0.0552, 0.7307], ["O", 0.0646, 0.4943, 0.4855], ["O", 0.218, 0.7579, 0.7496], ["O", 0.4045, 0.384, 0.8618], ["O", 0.2429, 0.3375, 0.7904], ["O", 0.4026, 0.7159, 0.6932], ["O", 0.7385, 0.0172, 0.5474], ["O", 0.4013, 0.8371, 0.8068], ["Hf", 0.9205, 0.6094, 0.707], ["O", 0.0852, 0.5399, 0.7299], ["La", 0.7141, 0.4623, 0.8074], ["La", 0.741, 0.9023, 0.7119], ["O", 0.8941, 0.3454, 0.8252], ["O", 0.5241, 0.8354, 0.4972], ["O", 0.2543, 0.8457, 0.8784], ["O", 0.409, 0.9164, 0.5812]]}, "definitions": "The barrier for holes is the channel's valence edge less the insulator's, and that for electrons is the insulator's conduction edge less the channel's. By our own rule, the glass's valence edge passes over one filled level for every 20 anions, which in oxides usually puts it 0.2 to 0.7 eV under the highest, and with nitrogen can put it further. Its conduction edge passes over up to as many empty levels that are spread over fewer than ten atoms.", "run_times": ["r²SCAN and HSE06 on the channel's crystal in our DFT code (8 atoms): 26 s on 16 vCPUs (Intel Xeon).", "melt, quench and vibrations of the glass with PET-MAD, 6 runs (98 atoms): 1,473 to 1,861 s each on 4 vCPUs (AMD EPYC).", "r²SCAN relaxation of the glass in our DFT code, 6 runs (98 atoms): 194 to 507 s each on 16 vCPUs (AMD EPYC, Intel Xeon).", "levels of the glass in our DFT code, once with HSE06 and twice with dielectric-dependent PBE0, 6 runs (98 atoms): 481 to 1,260 s each on 16 vCPUs (AMD EPYC, Intel Xeon).", "melt and quench of the insulator on the channel with PET-MAD, 10 runs (216 atoms): 485 to 1,063 s each on 16 vCPUs (AMD EPYC, Intel Xeon).", "r²SCAN relaxation of the stack in our DFT code, 10 runs (216 atoms): 216 to 613 s each on 16 vCPUs (Intel Xeon)."]}